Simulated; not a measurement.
{"formula": "AlN", "space_group": "P6_3mc", "property": "the gap, split-off energies, and Rashba and valley splittings of an insulator", "method": {"name": "a study of the band edges with spin–orbit coupling, starting from the crystal as relaxed in r²SCAN", "program": "dft", "settings": {"functional": "r2SCAN"}, "run_in": "r²SCAN with spin–orbit coupling", "as_run": ["The DFT code calculated the crystal again in r²SCAN with spin–orbit coupling, self-consistently and with no atom moved."], "in_general": "The DFT code finds the band edges self-consistently with spin–orbit coupling, on the ground state's structure. A Rashba or other linear coefficient is half the slope at which the spins' branches part, from where time reversal joins them. In r²SCAN, split-off energies lie typically 5% under the measurements in Carrier and Wei (arXiv:cond-mat/0403409). One giant Rashba splitting matches Sakano's photoemission (arXiv:1205.3005). The gaps are too narrow. The DFT code gives the levels and spins. Our own scripts take their differences and slopes, and take the crystal field out of a split-off energy by Hopfield's model."}, "notes": ["The DFT code calculated the crystal again in r²SCAN with spin–orbit coupling, self-consistently and with no atom moved."], "values": {"band_gap_with_spin–orbit_coupling_in_r²SCAN_in_eV": 4.88, "split-off_energy_of_the_valence_edge_in_r²SCAN_in_eV": null, "spin_splitting_at_the_valence_edge_in_r²SCAN_in_meV": 0, "linear_coefficient_of_the_valence_edge's_spin_splitting_in_r²SCAN_in_eV_Å": 0.01, "share_of_Rashba's_pattern_in_the_valence_edge's_spins_in_r²SCAN_in_%": 0, "share_of_the_valence_edge's_spins_on_one_axis_in_r²SCAN_in_%": null, "overall_share_of_the_valence_edge's_spins_on_one_axis_in_r²SCAN_in_%": null, "split-off_energy_of_the_conduction_edge_in_r²SCAN_in_eV": null, "spin_splitting_at_the_conduction_edge_in_r²SCAN_in_meV": 0, "linear_coefficient_of_the_conduction_edge's_spin_splitting_in_r²SCAN_in_eV_Å": 0.0, "share_of_Rashba's_pattern_in_the_conduction_edge's_spins_in_r²SCAN_in_%": 0, "share_of_the_conduction_edge's_spins_on_one_axis_in_r²SCAN_in_%": null, "overall_share_of_the_conduction_edge's_spins_on_one_axis_in_r²SCAN_in_%": null, "valley_splitting_of_the_valence_edge_in_r²SCAN_in_meV": 0}, "structure": {"cell": {"a": 3.107, "c": 4.978}, "sites": [["Al", "2b", "1/3", "2/3", 0], ["N", "2b", "1/3", "2/3", 0.3816]], "relaxed_in": "r²SCAN", "starting_structure": "a measured one from the Crystallography Open Database"}, "notes_on_the_results": {"notes": ["Band gap with the coupling: 4.88 eV, direct, at Γ, against 4.88 eV without it.", "Without the coupling, the valence edge at Γ has three levels within 223 meV. With it, the second pair of levels there lies 217 meV lower than the first, and the third 230 meV lower. The closest fit to one threefold level has a split-off energy of 19 meV. That doesn't count as a value, since unrelated levels can fit so small an energy by chance.", "Without the coupling, the conduction edge isn't a threefold level that lies clear of the other bands, so it gets no split-off energy.", "Spins at the valence edge: the band's two branches lie within 1 meV of each other. Near Γ they have no splitting that is linear in k, or one with a coefficient under 0.05 eV Å.", "Spins at the conduction edge: the band's two branches lie within 1 meV of each other. Near Γ they have no splitting that is linear in k, or one with a coefficient under 0.05 eV Å."]}, "run_times": {"this_calculation": ["r²SCAN+SOC single point with band energies (4 atoms, 320 k-points, with a search for the band edges over many further k-points): 10 s on 4 vCPUs (Intel Xeon)."]}}